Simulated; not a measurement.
{"formula": "Ce2BiO2", "space_group": "I4/mmm", "property": "band gap", "method": {"name": "HSE06, without phonons or spin–orbit coupling", "program": "dft", "known_error": "In our tests HSE06 gave no result for about one crystal in 500."}, "notes": ["The remaining notes are on the crystal's structure and ground state.", "r²SCAN leaves the 4f electron of trivalent Ce at the Fermi level, which can make an insulator a metal. A partly filled 4f shell has several states in r²SCAN, and a calculation can end in one that is up to 0.1 eV per atom above the lowest.", "Without a U, r²SCAN can turn an insulating oxide or halide with moments into a metal.", "r²SCAN can give a metal moments that are too large, or that the real one lacks, and can choose the wrong order."], "caution": "The crystal's structure or ground state is in some doubt; see the notes after the results.", "structure": {"cell": {"a": 4.021, "c": 13.542}, "sites": [["Ce", "4e", 0, 0, 0.3388], ["Bi", "2a", 0, 0, 0], ["O", "4d", 0, 0.5, 0.25]], "relaxed_in": "r²SCAN", "starting_structure": "a measured one from the Crystallography Open Database"}, "values": {"band_gap_eV": null}, "ground_state": {"method": "r²SCAN", "program": "dft", "energy_above_hull_meV_per_atom": 0, "band_gap_eV": 0.0, "band_gap_with_spin_orbit_eV": 0.0, "magnetic_order": "ferromagnetic", "kind_of_order_is_decided_in_this_method": false}, "notes_on_the_results": {"notes": ["HSE06 gave no result. The electrons did not reach self-consistency.", "The remaining notes are on the crystal's structure and ground state.", "The magnetic order is undecided, since an order that lay near or below parallel spins in rougher runs has no final run on this structure.", "A distortion to a lower symmetry strains the crystal by up to 0.6% and shifts atoms by up to 0.03 Å, which is averaged out in the structure that is given."]}, "run_times": {"this_property": ["HSE06 single point with band energies, with its SCF unconverged, 4 runs (5 atoms, 144 k-points, bands at 12 k-points, spin-polarised): 35 to 96 s each on 16 vCPUs (AMD EPYC), summing to 4.3 min.", "PBEsol+U single point, 3 runs (5 atoms, 30 k-points, spin-polarised): 6 to 60 s each on 4 vCPUs (AMD EPYC), summing to 77 s.", "PBEsol+U search for the lowest filling of the orbitals (5 atoms, 30 k-points, spin-polarised, light settings): 13 s on 4 vCPUs (AMD EPYC).", "Together these used 75 vCPU-minutes."]}}